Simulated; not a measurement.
{"formula": "Zr2Ni9Ge", "space_group": "P4/mmm", "property": "Bader charges", "method": {"name": "r²SCAN, with Bader's analysis of the density", "program": "our DFT code", "known_error": "In our tests on over 100 crystals, our DFT code's and VASP's mean charges of an element differed by 0.01 e in the median, and by about 0.3 e at most, in perchlorates, where our DFT code's match a calculation with all the electrons."}, "notes": ["Sites are numbered by element in the order of the structure's list, and are given only where an element's atoms differ by 0.05 e or more.", "A Bader charge is not an oxidation state: in a salt it's usually smaller, and in an alloy it also counts how the atoms share the space.", "Our own script averages the atoms' charges, and gives any maximum of the density on a bond between two like atoms of a non-metal or metalloid to those atoms.", "Electrons between the atoms, as in an electride, count as an atom's unless the density has a maximum there."], "values": {"mean_charges_e": {"Zr": 1.58, "Ni": -0.37, "Ge": 0.17}, "charges_of_unlike_sites_e": {"Ni1": -0.06, "Ni2": -0.52, "Ni3": -0.52, "Ni4": -0.3}, "mean_basin_volumes_Å3": {"Zr": 11.9, "Ni": 12.2, "Ge": 12.7}}, "structure": {"cell": {"a": 3.68, "c": 10.82}, "sites": [["Zr", "2g", 0, 0, 0.327], ["Ni", "1c", 0.5, 0.5, 0], ["Ni", "2e", 0, 0.5, 0.5], ["Ni", "2h", 0.5, 0.5, 0.3256], ["Ni", "4i", 0, 0.5, 0.1533], ["Ge", "1a", 0, 0, 0]], "relaxed_in": "r²SCAN", "starting_structure": "a calculated one from the Alexandria database"}, "ground_state": {"method": "r²SCAN", "program": "our DFT code", "energy_above_hull_meV_per_atom": 32, "magnetic_order": "none"}, "run_times": {"this_property": ["Our DFT code, r²SCAN single point with Bader charges (12 atoms, 588 k-points): 44 s on 4 vCPUs (Intel Xeon)."]}}